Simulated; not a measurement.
{"formula": "NaTlTiF6", "space_group": "P312", "property": "electric field gradients and quadrupole couplings", "method": {"name": "r²SCAN", "program": "dft", "known_error": "In our tests on 74 crystals, 83 quadrupole couplings of various elements lay typically 10% from the measured ones, and within 25% four times in five, though small ones can be far off."}, "notes": ["The gradients are for atoms at rest. Vzz is the tensor's principal value of largest size. A coupling is the size of eQVzz/h, for the isotope's tabulated quadrupole moment Q (Stone, IAEA, INDC(NDS)-0833, 2021).", "Spin–orbit coupling is left out, which can move the gradients at and beside Tl. In our tests it moved some heavy elements' by next to nothing, and Bi's in Bi₂Se₃ by over half.", "We haven't compared a gradient at Tl with measurement, so the known error doesn't cover it.", "The remaining notes are on the crystal's structure and ground state.", "The gap of a halide in r²SCAN is typically 25 to 35% too narrow, by our tests."], "structure": {"cell": {"a": 5.678, "c": 5.662}, "sites": [["Na", "1a", 0, 0, 0], ["Tl", "1d", "1/3", "2/3", 0.5], ["Ti", "1e", "2/3", "1/3", 0], ["F", "6l", 0.3855, 0.0726, 0.811]], "relaxed_in": "r²SCAN", "starting_structure": "a calculated one from the Alexandria database"}, "values": {"sites": {"Na": {"Vzz_1e21_V_per_m2": 0.66, "asymmetry": 0.0, "Vzz_axis": "along c", "isotope": "23Na", "quadrupole_coupling_size_MHz": 1.66, "highest_NQR_line_MHz": 0.832}, "Tl": {"Vzz_1e21_V_per_m2": -2.87, "asymmetry": 0.0}, "Ti": {"Vzz_1e21_V_per_m2": 0.37, "asymmetry": 0.0, "isotope": "49Ti", "quadrupole_coupling_size_MHz": 2.19, "highest_NQR_line_MHz": 0.468}, "F": {"Vzz_1e21_V_per_m2": 4.76, "asymmetry": 0.15}}}, "ground_state": {"method": "r²SCAN", "program": "dft", "energy_above_hull_meV_per_atom": 22, "magnetic_order": "none"}, "run_times": {"this_property": ["r²SCAN single point with electric field gradients (9 atoms, 7×7×7 k-mesh): 13 s on 4 vCPUs (AMD EPYC)."]}}